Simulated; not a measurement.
{"formula": "TiO2", "space_group": "P2_1/c", "property": "point defect", "of": {"defect": "Nb on Ti's site"}, "method": {"name": "HSE06 supercell at one k-point, with the atoms held where r²SCAN left them after a search in PBEsol, and corrected for its size", "program": "VASP 6.6.1, with our DFT code for the band gap and the permittivities, and pydefect 0.10.1 for the correction"}, "notes": ["Charges from +1 to −1 were calculated, in a supercell of 96 atoms whose images lie 10.1 Å apart. There, at one mean-value k-point, away from Γ, VASP relaxed ten defect structures with PBEsol, and then, with r²SCAN, the best at each charge that the defect held. A relaxation stops, often at its first step in the second functional, once it is predicted to gain under 4 meV more in the first or 8 meV in the second, and that gain is counted. One that runs out of steps may have up to 50 meV left. The size correction (after Kumagai and Oba) uses a static permittivity of 21 to 30 by axis.", "Only the nearest neighbours are listed, so longer bonds may be left out.", "In such a compound of Ti, HSE06's gap may be too wide as well as too narrow, and the levels' depths err with it.", "The remaining notes are on the crystal's structure and ground state.", "The gap in r²SCAN is typically 20 to 30% too narrow, by our tests."], "caution": "Some of these results are doubtful; see the notes after them.", "values": {"host_band_gap_eV": 3.84, "stable_charges": [1, 0], "further_charges_may_be_stable": true, "transition_levels": [{"charges": "+1/0", "above_valence_band_eV": 3.49, "below_conduction_band_eV": 0.35}]}, "measured": ["Measured on TiO2 (phase not stated): defect level below the conduction band 0.2 eV (for Nb, donor, impurity ionisation energy).", "Measured on TiO2 (phase not stated): defect level below the conduction band 0.05 eV (for Nb, donor, approximate ionization energy)."], "structure": {"cell": {"a": 4.804, "b": 4.866, "c": 5.04, "beta": 99.87}, "sites": [["Ti", "4e", 0.223, 0.0545, 0.2855], ["O", "4e", 0.0537, 0.742, 0.5366], ["O", "4e", 0.4365, 0.1777, 0.6477]], "relaxed_in": "r²SCAN", "starting_structure": "a calculated one from the Materials Project"}, "ground_state": {"method": "r²SCAN", "program": "our DFT code", "energy_above_hull_meV_per_atom": 41, "magnetic_order": "none"}, "notes_on_the_results": {"notes": ["VASP then ran HSE06 on two of the defect's structures and on the perfect cell, with the atoms held. Those are the states that were stable in r²SCAN or might become so, with any other spin that lay lowest in PBEsol but that neither of the two could hold, and the hybrid hasn't tested any other charge. The valence-band top is the perfect cell's highest level, moved by r²SCAN's step from its k-point to the true top, and the gap of 3.8 eV is HSE06's by our DFT code.", "As the Fermi level rises through the gap, the defect's charge goes from +1 to 0. (+1/0) lies 3.49 eV above the valence-band top and 0.35 eV below the conduction-band bottom. No negative state was found to be stable in the gap (but no starting structure put a second electron into the first one's distortion).", "Counting from the valence-band top, the study from r²SCAN's energies, in the same gap, has (+1/0) at 3.59 eV. That study's energy at a charge of 0 isn't plain r²SCAN's, whose self-interaction tends to spread a carrier. The trapped electron's energy is taken from its orbital, as calculated in the same structure without that carrier. Not all of that study's levels are settled.", "At a charge of +1, it has 7 O at 1.92 to 2.18 Å, where Ti had 7 O at 1.86 to 2.22 Å. At a charge of 0, with one unpaired electron and 52% of the atoms' spin on one Nb, it has 7 O at 1.97 to 2.16 Å, where Ti had 7 O at 1.86 to 2.22 Å.", "At a charge of 0, HSE06 leaves a force of 0.9 eV/Å, net of any in the perfect cell, on an atom, so that state might gain up to some tenths of an eV by relaxing.", "Where Nb has a partly filled d or f shell, its levels are less sure, since its structures and spins come from semilocal functionals, and a hybrid too can misplace such a shell. At a charge of −1 the extra electrons spread widely from each of the search's usual starting structures that settled in PBEsol, whose conduction band lies too low. So four distorted starting structures were relaxed again at a k-point where that band lies 0.09 eV higher. None gave a settled structure with those electrons localised in the gap. A DX centre isn't ruled out.", "The remaining notes are on the crystal's structure and ground state.", "The crystal lies 41 meV per atom above another structure of this formula, a measured one (COD 7206075) in space group I4_1/amd.", "Another structure of this formula, a measured one (COD 9001681) in space group P4_2/mnm, lies 27 meV per atom below the crystal."], "on_the_method": {"known_error": "Twenty donors' levels were 0.13 eV from measured ones on average, but the eight deeper than 0.1 eV were 0.3 off and the worst 1.2."}}, "run_times": {"this_property": ["Our DFT code, r²SCAN single point (12 atoms, 90 k-points): 7 s on 4 vCPUs (AMD EPYC).", "Our DFT code, HSE06 single point with band energies (12 atoms, 90 k-points, bands at 5 k-points): 59 s on 16 vCPUs (AMD EPYC).", "Our DFT code, r²SCAN single point with band energies (12 atoms, 160 k-points, bands at 4 k-points): 10 s on 4 vCPUs (AMD EPYC).", "Our DFT code, r²SCAN DFPT Γ-point phonons, permittivity and Born charges with their ground state (12 atoms, 126 k-points, further k-points of its own for the field's response): 22 s on 16 vCPUs (AMD EPYC).", "pydefect, finite-size charge corrections, 18 runs: 2 to 4 s each on 4 vCPUs (AMD EPYC), summing to 48 s.", "Its runs, timed or not, include those on the perfect crystal, and the semilocal search for the defect's structures."]}}